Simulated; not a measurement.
{"material": "amorphous Sn₇₀In₂₄Ga₆ oxide", "family": "amorphous oxide semiconductors", "design": {"base": "Sn", "second": "In", "second_percent": 24, "third": "Ga", "third_percent": 6, "fourth": null, "fourth_percent": 0}, "nominal_atomic_percent": {"Ga": 2.11, "In": 8.42, "O": 64.91, "Sn": 24.56}, "method": "One cell of this glass, which learned potentials quenched from the melt and DFT then relaxed. One cell's values scatter about the glass's. Springs kept the hot anions from pairing. So fast a quench leaves more disorder than a real glass has, and the composition may really crystallise or unmix. VASP then calculated the cells in r²SCAN+rVV10 at one k-point, without spin. A cell counts as relaxed if no force is over 0.15 eV/Å. A learned potential proposes how the ions follow a strain or a field, and directions in which it slides are pinned. That can leave one cell's modulus a fifth too high. The moduli are Voigt's averages, an upper bound. Neighbours are counted within 1.32 times the cation's usual distance to its three nearest anions, and their means are over the cations. The mean bond length averages each kind of bond's median. The formation energy is from the elements' crystals and molecules, whose runs had their own cutoff and k-meshes, with no correction. The electrons' responses are plain r²SCAN's. The spectrum is of independent electrons on a finer mesh, with the empty bands raised by HSE06's shift. Tauc's line is fitted where α is 30,000 to 200,000 per cm, and no gap is given where it ends well below the cells' lowest transitions. The index is at 633 nm, from ε∞ in a finite field, with that spectrum's dispersion.", "check_against_measurements": {"summary": "Against measurements on dense films and bulk glasses of oxides and oxynitrides, this method's mean error, and its root-mean-square error in a change, were: density 1% low and 5% (45 cases); Young's modulus 18% low and 21% (29 cases); index 1% high and 3% (34 cases); dielectric constant κ 3% low and 37% (76 cases); Tauc gap 13% low and 23% (31 cases, and 1 with no value). Over amorphous materials of all sorts, they were 1% high and 2% for 50 bond lengths, and 1% high and 13% for 53 coordination numbers. No formation energy or thermal conductivity was compared.", "properties": {"density": {"bar": "met", "least_change_taken_as_resolved": "12%"}, "Young's modulus": {"bar": "missed, with an error in a change of 21% (23% among films), against a bar of 11% and 64% for predicting no change", "least_change_taken_as_resolved": "26%"}, "refractive index": {"bar": "missed, with an error in a change of 4.1% among films, against a bar of 3.5% and 19% for predicting no change", "least_change_taken_as_resolved": "7%"}, "dielectric constant κ": {"bar": "missed, with an error in a change of 37% (45% among films), against a bar of 15% and 90% for predicting no change", "least_change_taken_as_resolved": "57%"}, "mean bond length": {"bar": "missed, with an error in a change of 2.7% among films, against a bar of 2% and 22% for predicting no change", "least_change_taken_as_resolved": "4%"}, "mean coordination number": {"bar": "missed, with an error in a change of 13% (15% among films), against a bar of 10% and 69% for predicting no change", "least_change_taken_as_resolved": "17%"}}}, "atoms_in_the_cell": {"Ga": 2, "In": 8, "O": 65, "Sn": 25}, "density_g_per_cm3": 6.37, "youngs_modulus_gpa": 115.249, "mean_coordination": 5.486, "mean_bond_length_angstrom": 2.063, "formation_energy_ev_per_atom": -1.755, "bulk_modulus_gpa": 112.567, "shear_modulus_gpa": 43.348, "failures": [], "structure_from_the_learned_potential": {"cubic_cell_side_angstrom": 10.988, "positions_angstrom": {"Ga": [[4.421, 6.452, 0.768], [10.462, 7.538, 9.406]], "In": [[3.51, 3.556, 10.083], [3.154, 10.077, 6.957], [2.157, 4.651, 2.924], [10.451, 3.805, 5.284], [7.557, 7.964, 0.626], [9.636, 10.592, 8.474], [9.933, 10.01, 0.823], [1.917, 0.394, 10.76]], "O": [[8.261, 2.733, 9.427], [6.173, 3.542, 0.062], [7.694, 5.691, 9.708], [10.307, 8.653, 7.888], [6.244, 9.347, 5.102], [1.039, 9.795, 0.749], [10.747, 3.006, 9.207], [7.7, 7.003, 6.792], [10.353, 8.292, 2.14], [10.69, 7.143, 5.16], [1.977, 5.527, 4.836], [1.407, 9.265, 6.155], [9.062, 4.271, 6.85], [6.34, 4.804, 7.336], [8.622, 6.374, 1.644], [9.434, 4.307, 0.045], [6.822, 1.592, 7.492], [6.168, 0.258, 10.407], [9.512, 2.173, 4.397], [4.963, 7.354, 7.388], [10.476, 5.978, 8.559], [0.689, 0.067, 9.053], [4.076, 2.036, 0.559], [3.577, 10.322, 4.907], [6.933, 3.286, 5.161], [10.41, 0.994, 6.937], [6.036, 1.542, 2.413], [6.821, 4.024, 2.55], [5.085, 10.469, 7.649], [9.302, 8.484, 10.441], [3.434, 0.211, 2.537], [3.783, 10.324, 10.876], [4.418, 6.4, 9.881], [6.404, 8.285, 9.758], [4.897, 2.894, 8.662], [2.121, 6.788, 7.051], [1.757, 8.648, 3.38], [3.219, 8.914, 8.745], [7.507, 0.462, 4.424], [3.814, 7.711, 4.665], [8.404, 7.982, 4.236], [6.189, 6.38, 1.023], [3.658, 4.735, 1.176], [0.495, 1.739, 0.878], [9.875, 9.875, 5.128], [3.28, 7.629, 1.54], [3.81, 3.694, 6.029], [0.768, 6.134, 2.333], [5.034, 1.363, 5.54], [1.275, 1.027, 4.075], [8.95, 2.318, 1.816], [10.008, 10.948, 2.717], [7.933, 9.693, 1.67], [0.94, 3.471, 6.709], [2.138, 0.902, 6.577], [0.514, 3.56, 3.406], [9.108, 5.102, 4.259], [5.368, 9.393, 2.102], [2.381, 1.988, 9.431], [2.573, 4.92, 8.77], [3.589, 3.046, 3.32], [1.192, 7.357, 10.312], [8.06, 9.926, 7.176], [9.221, 0.402, 10.38], [6.189, 5.972, 4.599]], "Sn": [[7.67, 2.322, 3.504], [1.698, 7.543, 5.119], [2.679, 6.988, 8.981], [9.754, 2.286, 10.865], [5.025, 9.671, 9.455], [3.713, 9.183, 3.2], [6.451, 2.049, 9.535], [5.641, 7.555, 5.534], [0.947, 1.848, 8.045], [6.556, 10.973, 6.24], [8.485, 9.904, 3.581], [3.361, 1.262, 4.34], [1.248, 7.921, 1.449], [9.206, 8.287, 6.238], [0.479, 10.956, 5.568], [5.04, 3.258, 1.866], [9.291, 4.48, 8.866], [6.259, 6.49, 8.599], [10.775, 1.802, 2.8], [5.029, 0.211, 1.247], [7.622, 5.146, 5.696], [5.527, 3.008, 6.671], [2.404, 4.803, 6.717], [7.625, 4.85, 0.811], [9.818, 6.708, 3.24]]}}, "structure_relaxed_by_dft": {"cubic_cell_side_angstrom": 10.971, "positions_angstrom": {"Ga": [[4.412, 6.446, 0.761], [10.455, 7.525, 9.38]], "In": [[3.5, 3.547, 10.064], [3.143, 10.063, 6.956], [2.159, 4.647, 2.912], [10.436, 3.807, 5.279], [7.548, 7.953, 0.625], [9.615, 10.574, 8.462], [9.911, 10.01, 0.819], [1.923, 0.391, 10.746]], "O": [[8.252, 2.741, 9.413], [6.172, 3.53, 0.06], [7.7, 5.687, 9.693], [10.295, 8.638, 7.867], [6.234, 9.334, 5.082], [1.033, 9.779, 0.738], [10.743, 2.994, 9.193], [7.694, 6.981, 6.809], [10.321, 8.301, 2.16], [10.666, 7.122, 5.156], [1.96, 5.514, 4.825], [1.398, 9.252, 6.145], [9.051, 4.271, 6.847], [6.313, 4.794, 7.336], [8.623, 6.365, 1.628], [9.438, 4.304, 0.056], [6.827, 1.586, 7.483], [6.164, 0.254, 10.393], [9.499, 2.172, 4.399], [4.95, 7.353, 7.377], [10.503, 5.952, 8.539], [0.684, 0.056, 9.041], [4.074, 2.025, 0.558], [3.582, 10.298, 4.909], [6.911, 3.284, 5.154], [10.388, 0.99, 6.92], [6.031, 1.54, 2.412], [6.811, 4.028, 2.552], [5.079, 10.462, 7.641], [9.289, 8.47, 10.421], [3.428, 0.214, 2.536], [3.784, 10.297, 10.867], [4.42, 6.397, 9.853], [6.406, 8.273, 9.737], [4.888, 2.871, 8.654], [2.129, 6.794, 7.034], [1.74, 8.656, 3.376], [3.211, 8.906, 8.741], [7.496, 0.461, 4.412], [3.797, 7.676, 4.636], [8.374, 7.959, 4.228], [6.184, 6.369, 1.02], [3.646, 4.728, 1.169], [0.5, 1.729, 0.878], [9.853, 9.847, 5.113], [3.269, 7.629, 1.535], [3.794, 3.683, 6.027], [0.762, 6.132, 2.336], [5.032, 1.358, 5.524], [1.271, 1.02, 4.06], [8.927, 2.314, 1.811], [9.994, 10.936, 2.72], [7.904, 9.696, 1.657], [0.936, 3.461, 6.701], [2.144, 0.912, 6.557], [0.515, 3.559, 3.393], [9.082, 5.089, 4.25], [5.37, 9.367, 2.109], [2.384, 1.974, 9.415], [2.571, 4.914, 8.755], [3.584, 3.042, 3.316], [1.194, 7.339, 10.307], [8.039, 9.899, 7.164], [9.191, 0.414, 10.362], [6.173, 5.963, 4.597]], "Sn": [[7.658, 2.323, 3.505], [1.689, 7.533, 5.105], [2.672, 6.981, 8.966], [9.747, 2.288, 10.85], [5.021, 9.651, 9.44], [3.705, 9.172, 3.197], [6.453, 2.036, 9.516], [5.614, 7.551, 5.517], [0.951, 1.836, 8.029], [6.547, 10.958, 6.226], [8.465, 9.882, 3.568], [3.349, 1.261, 4.349], [1.235, 7.917, 1.453], [9.184, 8.267, 6.229], [0.467, 10.937, 5.549], [5.035, 3.253, 1.863], [9.293, 4.473, 8.855], [6.262, 6.485, 8.579], [10.758, 1.805, 2.795], [5.034, 0.205, 1.252], [7.605, 5.136, 5.695], [5.514, 2.997, 6.667], [2.389, 4.802, 6.706], [7.621, 4.84, 0.808], [9.795, 6.694, 3.234]]}}, "run_times": ["melt and quench on the learned potential PET-MAD-S 1.6 (with VASP's single points, to correct its pressure), 6 runs (97 to 102 atoms): 2,486 to 4,990 s each on 16 vCPUs (AMD EPYC, Intel Xeon).", "r²SCAN+rVV10 relaxation in VASP, 6 runs (97 to 102 atoms): 996 to 5,659 s each on 16 vCPUs (AMD EPYC, Intel Xeon).", "r²SCAN response to a field in VASP, 4 runs (97 atoms): 1,662 to 2,806 s each on 16 vCPUs (AMD EPYC).", "r²SCAN+rVV10 force constants in VASP, 4 runs (97 atoms): 1,355 to 1,963 s each on 16 vCPUs (AMD EPYC).", "r²SCAN+rVV10 elastic constants in VASP, 6 runs (97 to 102 atoms): 2,230 to 3,667 s each on 16 vCPUs (AMD EPYC, Intel Xeon).", "HSE06 levels in VASP, 4 runs (97 atoms): 250 to 427 s each on 16 vCPUs (AMD EPYC).", "r²SCAN optical spectrum in VASP, 4 runs (97 atoms): 1,446 to 1,808 s each on 16 vCPUs (AMD EPYC)."]}